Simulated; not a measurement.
{"formula": "LiBiF4", "space_group": "I4_1/a", "property": "quasiparticle band gap", "method": {"name": "G₀W₀ from r²SCAN, without phonons or spin–orbit coupling, but for the values that name the coupling", "program": "dft", "known_error": "In our tests on nine simple compounds of Tl, Pb or Bi, G₀W₀ from r²SCAN was 0.3 eV too wide on average with spin–orbit coupling."}, "notes": ["For the gap with spin–orbit coupling, each band edge is moved as the coupling moves it in r²SCAN.", "Excitons absorb light below this gap: in our calculations on halides by 0.1 eV in a network with a narrow gap, as in PbI₂, and by 0.5 to 2.3 eV where the gap is wide or the complexes are separate, as in NaCl, LiF and Cs₂TiBr₆.", "The DFT code gives the quasiparticle levels, and our own scripts extrapolate them in plane waves and k-points and interpolate them onto a denser mesh of k-points.", "Coordinates of k are in the reciprocal axes of the conventional cell."], "caution": "The crystal's structure or ground state is in some doubt; see the notes after the results.", "structure": {"origin_choice": 2, "cell": {"a": 5.264, "c": 11.239}, "sites": [["Li", "4a", 0, 0.25, 0.125], ["Bi", "4b", 0, 0.25, 0.625], ["F", "16f", 0.158, 0.0243, 0.795]], "relaxed_in": "r²SCAN", "starting_structure": "a measured one from the Crystallography Open Database"}, "values": {"band_gap_eV": 7.92, "gap_type": "indirect", "valence_top_at": "Γ", "conduction_bottom_at": "near k = (0.56, 0.03, 0)", "least_direct_gap_eV": 8.17, "least_direct_gap_at": "near k = (0.47, 0.03, 0)", "numerical_error_eV": 0.11, "quasiparticle_weight_at_valence_top": 0.81, "quasiparticle_weight_at_conduction_bottom": 0.85, "gap_between_the_same_states_in_r²SCAN_eV": 5.4, "gap_between_the_same_states_with_bare_exchange_eV": 13.8, "band_gap_with_spin_orbit_eV": 7.07, "conduction_bottom_with_spin_orbit_at": "zone-boundary point k = (0.5, 0, 0.5)", "least_direct_gap_with_spin_orbit_eV": 7.29}, "ground_state": {"method": "r²SCAN", "program": "dft", "energy_above_hull_meV_per_atom": 0, "band_gap_eV": 5.4, "band_gap_with_spin_orbit_eV": 4.55, "magnetic_order": "none"}, "notes_on_the_results": {"notes": ["On 64 k-points, with the screening and the empty bands cut off at 100 eV, G₀W₀'s gap is an unconverged 7.42 eV. Extrapolating the mesh, from 27 and 64 points, changes that by −0.01 eV. Extrapolating the basis, by runs with harder PAW files and cutoffs of up to 260 eV on a coarser mesh, and by a remainder that is fitted to higher cutoffs in small cells, changes it by +0.51 eV. An edge lies between the mesh's points, where the correction is interpolated. The numerical error is about ±0.11 eV, mostly from the basis.", "Leaving out phonons usually makes so wide a gap wider than the real one, but G₀W₀ itself can fall short here, and the two errors then partly cancel: against measured gaps with the phonons' narrowing removed, G₀W₀ from r²SCAN was 0.3 eV too narrow in MgO and 0.9 in LiF.", "The remaining notes are on the crystal's structure and ground state.", "Learned potentials relaxed some other structures of this formula and put them higher, and DFT didn't calculate them, so one may still be lower."]}, "run_times": {"this_property": ["G₀W₀@r²SCAN quasiparticle energies with their ground state, 4 runs (12 atoms): from 9 s (2×2×2 k-mesh, 400 bands, 100 eV screening cutoff) to 24 s (2×2×2 k-mesh, 804 bands, 165 eV screening cutoff) on 4 vCPUs, summing to 65 s.", "G₀W₀@r²SCAN quasiparticle energies with their ground state, 2 runs (12 atoms): 12 s (4×4×4 k-mesh, 400 bands, 100 eV screening cutoff) and 25 s (2×2×2 k-mesh, 1,537 bands, 260 eV screening cutoff) on 16 vCPUs (AMD EPYC).", "r²SCAN single point with band energies, 2 runs (12 atoms, 75 k-points): 3 s (bands at 1 k-point) and 4 s (bands at 12 k-points) on 4 vCPUs (AMD EPYC).", "r²SCAN+SOC single point with band energies (12 atoms, 75 k-points, with a search for the band edges over many further k-points): 15 s on 16 vCPUs (AMD EPYC).", "Together these used 19 vCPU-minutes."]}}